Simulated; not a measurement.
{"formula": "Lu4Zr3O12", "space_group": "P-1", "property": "band gap under pressure", "method": {"name": "r²SCAN, from cells of slightly less and more volume with the shape and atoms relaxed, at 0 K", "program": "dft", "known_error": "In our tests of r²SCAN on nine mostly stiff crystals without moments, the gap's dE/d ln V was on average 1.0 eV from the measured one and its dE/dP 7 meV per GPa, though a soft crystal's error per GPa can be many times that."}, "notes": ["The remaining notes are on the crystal's structure and ground state.", "The gap in r²SCAN is typically 20 to 30% too narrow, by our tests."], "caution": "Some of these results are doubtful; see the notes after them.", "values": {"gap_slope_with_pressure_meV_per_GPa": -1.7, "gap_slope_with_log_volume_eV": 0.31, "least_direct_gap_slope_with_log_volume_eV": 0.19, "hydrostatic_bulk_modulus_GPa": 180}, "structure": {"cell": {"a": 6.292, "b": 6.35, "c": 12.623, "alpha": 99.37, "beta": 99.32, "gamma": 99.41}, "sites": [["Lu", "2i", 0.1103, 0.1357, 0.403], ["Lu", "2i", 0.1888, 0.3908, 0.6817], ["Lu", "2i", 0.2001, 0.389, 0.1814], ["Lu", "2i", 0.3588, 0.6901, 0.9466], ["Zr", "2i", 0.1087, 0.1436, 0.9059], ["Zr", "2i", 0.3545, 0.6778, 0.4462], ["Zr", "2i", 0.4931, 0.9944, 0.7481], ["O", "2i", 0.0695, 0.8297, 0.9623], ["O", "2i", 0.0717, 0.4174, 0.8415], ["O", "2i", 0.0868, 0.8198, 0.4624], ["O", "2i", 0.0883, 0.4303, 0.3417], ["O", "2i", 0.179, 0.058, 0.7141], ["O", "2i", 0.1817, 0.0413, 0.2044], ["O", "2i", 0.3154, 0.4108, 0.0318], ["O", "2i", 0.3257, 0.425, 0.5353], ["O", "2i", 0.4214, 0.6909, 0.2897], ["O", "2i", 0.4245, 0.6806, 0.7787], ["O", "2i", 0.4281, 0.0808, 0.9075], ["O", "2i", 0.4613, 0.1023, 0.4114]], "relaxed_in": "r²SCAN", "starting_structure": "a calculated one from the Materials Project"}, "ground_state": {"method": "r²SCAN", "program": "dft", "energy_above_hull_meV_per_atom": 0, "band_gap_eV": 4.57, "magnetic_order": "none"}, "notes_on_the_results": {"notes": ["With 2% less and more volume (steps of 0.02 in ln V), and the shape and atoms relaxed, the pressure changes by +3.77 and −3.43 GPa, which is a bulk modulus of 180 GPa. Each 1% of volume changes a by 0.24%, b by 0.39% and c by 0.36%, and the angles too.", "The r²SCAN gap changes by −6 meV when squeezed and by +6 meV when stretched, so dE/d ln V is 0.31 eV and dE/dP is −1.7 meV per GPa.", "The least direct gap changes by −3 meV when squeezed and by +5 meV when stretched, so its dE/d ln V is 0.19 eV and its dE/dP is −1.1 meV per GPa.", "A slope of under 1 eV in the volume is within the method's error, so even its sign is unsure."]}, "run_times": {"this_property": ["r²SCAN relaxation in a fixed cell, 11 runs (38 atoms, 100 k-points): from 55 s to 2.5 min (both of those: 5 steps) on 16 vCPUs, summing to 19 min.", "r²SCAN single point with band energies, 3 runs (38 atoms, 24 k-points): from 18 s to 44 s (both of those: bands at 65 k-points) on 16 vCPUs, summing to 93 s.", "Together these used 5.4 vCPU-hours."]}}